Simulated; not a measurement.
{"formula": "CuInGeS4", "space_group": "I-4", "property": "dielectric response", "method": {"name": "r²SCAN perturbation theory, at 0 K", "program": "dft", "known_error": "In our tests against measurements, in r²SCAN, electronic permittivities over 5, in transition metals' compounds, were typically 16% too high (12 crystals), and static ones under 20 in those compounds were 13% off (10, mostly measured at room temperature)."}, "notes": ["Our six compounds of Cu had electronic permittivities 15 to 38% too high.", "The indices and the reflectance, at normal incidence, hold well below the gap and above the vibrations, and the polarisability is by Clausius and Mossotti's relation. A single permittivity is a mean over directions, and the single index and the reflectance follow from the mean electronic permittivity. The principal indices are listed lowest first, and the birefringence is their spread.", "Tensors have x along a and y in the plane of a and b, and a Born tensor is that of the atom at its site's listed position, with a row for each direction of the field.", "The listed frequencies are harmonic, at Γ and transverse, with each degenerate set given once. Stability away from Γ wasn't calculated.", "The static permittivity is for a cell that keeps its shape, so it leaves out any part from a piezoelectric strain.", "The remaining notes are on the crystal's structure and ground state.", "r²SCAN puts Cu's and Ag's filled d levels too high, so such a compound's gap is typically 0.6 to 1.1 eV too narrow, and can close."], "caution": "Some of these results are doubtful; see the notes after them.", "structure": {"cell": {"a": 5.573, "c": 10.092}, "sites": [["Cu", "2a", 0, 0, 0], ["In", "2b", 0, 0, 0.5], ["Ge", "2c", 0, 0.5, 0.25], ["S", "8g", 0.2264, 0.2444, 0.1342]], "relaxed_in": "r²SCAN", "starting_structure": "a calculated one from the Materials Project"}, "values": {"static_permittivity": 9.45, "electronic_permittivity": 6.66, "ionic_permittivity": 2.78, "refractive_index": 2.58, "principal_refractive_indices": [2.575, 2.575, 2.594], "birefringence": 0.019, "reflectance_below_the_gap": 0.195, "electronic_polarisability_Å3_per_formula_unit": 24.5, "static_permittivity_tensor": [[9.05, 0, 0], [0, 9.05, 0], [0, 0, 10.2]], "electronic_permittivity_tensor": [[6.63, 0, 0], [0, 6.63, 0], [0, 0, 6.73]], "born_charges_e": [{"site": "Cu", "mean": 0.65, "tensor": [[0.69, 0.23, 0], [-0.23, 0.69, 0], [0, 0, 0.56]]}, {"site": "In", "mean": 2.97, "tensor": [[3.01, 0.61, 0], [-0.61, 3.01, 0], [0, 0, 2.88]]}, {"site": "Ge", "mean": 2.91, "tensor": [[2.63, -0.33, 0], [0.33, 2.63, 0], [0, 0, 3.48]]}, {"site": "S", "mean": -1.63, "tensor": [[-1.9, -0.12, 0.77], [0.13, -1.27, 0], [0.86, -0.21, -1.73]]}], "infrared_active_frequencies_cm-1": [84, 90, 112, 176, 201, 217, 304, 336, 357, 382], "permittivity_that_each_adds": [0.31, 0.25, 0.23, 0.01, 0.48, 0.06, 0.76, 0.14, 0.29, 0.26], "other_optical_frequencies_cm-1": [211, 295, 355], "highest_polar_longitudinal_frequency_cm-1": 397}, "ground_state": {"method": "r²SCAN", "program": "dft", "energy_above_hull_meV_per_atom": 0, "magnetic_order": "none"}, "notes_on_the_results": {"notes": ["The k-mesh may be coarse for the vibrations. It wasn't refined further, since a small error in their forces would change the static permittivity by under 4%.", "Of the 2.78 that the ions add to the mean permittivity, 0.76 comes from the vibration at 304 cm⁻¹ (kinetic energy 77% S and 16% In), 0.48 from that at 201 cm⁻¹ (68% S and 24% Cu) and 0.31 from that at 84 cm⁻¹ (44% Cu, 36% S and 16% In). The polar vibrations' mean frequency, weighted by what each adds and taken over inverse squares, is 153 cm⁻¹.", "The lowest optical vibration's kinetic energy is 44% Cu, 36% S and 16% In, and the highest one's 70% S and 30% Ge."]}, "run_times": {"this_property": ["r²SCAN DFPT Γ-point phonons, permittivity and Born charges with their ground state (7 atoms, 5×5×5 k-mesh, further k-points of its own for the field's response): 27 s on 16 vCPUs (AMD EPYC)."]}}